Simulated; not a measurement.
{"formula": "PbVO2(SeO3)F", "space_group": "Pbca", "property": "relaxed structure and ground state", "method": {"name": "revPBE", "program": "dft", "in_general": "The crystal is relaxed with density functional theory in a plane-wave PAW code, using revPBE, a GGA functional, with spin. DFT starts from a learned potential's guess (PET-MAD or PET-OMat) where that lies near the starting structure, and from the starting structure too where the guess goes far. A few collinear magnetic orders are tried wherever a moment survives, and the relaxation keeps the starting symmetry unless such an order lowers it. All this is at 0 K, for perfectly ordered crystals, without zero-point energy, spin–orbit coupling, a Hubbard U or long-range dispersion forces.", "caveats": ["Spin–orbit coupling, which is left out, may narrow this gap. In our tests on 186 insulators with lead, pooled over methods from PBE and r²SCAN to hybrids and G₀W₀, it took 0.3 eV off the gap in the median, and up to 1.4."]}, "structure": {"cell": {"a": 8.502, "b": 13.915, "c": 10.24}, "sites": [["Pb", "8c", 0.1413, 0.1528, 0.2418], ["V", "8c", 0.0898, 0.5937, 0.9531], ["Se", "8c", 0.1929, 0.593, 0.5544], ["O", "8c", 0.054, 0.0102, 0.3723], ["O", "8c", 0.1453, 0.6117, 0.395], ["O", "8c", 0.1222, 0.1491, 0.5645], ["O", "8c", 0.19, 0.6602, 0.8541], ["O", "8c", 0.236, 0.0314, 0.061], ["F", "8c", 0.103, 0.6843, 0.1113]], "relaxed_in": "revPBE", "starting_structure": "a measured one from the Crystallography Open Database", "before_relaxation": {"space_group": "Pbca", "cell": {"a": 8.147, "b": 13.026, "c": 9.812}, "sites": [["Pb", "8c", 0.142, 0.1733, 0.2343], ["V", "8c", 0.0827, 0.5972, 0.9502], ["Se", "8c", 0.1724, 0.5891, 0.55], ["O", "8c", 0.0449, 0.0155, 0.3717], ["O", "8c", 0.1336, 0.6076, 0.3845], ["O", "8c", 0.1411, 0.152, 0.5681], ["O", "8c", 0.1766, 0.6664, 0.8364], ["O", "8c", 0.2279, 0.04, 0.054], ["F", "8c", 0.0977, 0.7014, 0.0997]]}}, "values": {"volume_Å3_per_atom": 16.83, "density_g_per_cm3": 4.78, "formation_energy_eV_per_atom": -1.592, "band_gap_eV": 2.94, "least_direct_gap_eV": 2.94, "magnetic_order": "none"}, "measured": ["Measured at an unlisted temperature: a = 8.147 Å, b = 13.026 Å and c = 9.812 Å (Cao et al., Inorganic Chemistry, 2014; COD 4340647). The relaxed volume is 16.3% larger. In the measured cell, the relaxed fractional coordinates put every atom within 0.28 Å of its measured place."], "notes_on_the_results": {"notes": ["Relaxed PbVO₂(SeO₃)F: space group Pbca, 72 atoms in the primitive cell, 16.83 Å³ per atom, 4.78 g/cm³", "Neighbours: Pb has 4 O at 2.47 to 2.87 Å and 2 F at 2.59 and 2.60 Å [1 more O at 3.19 Å]. V has 4 O (2 at 1.62 to 1.69 and 2 at 1.97 to 2.04 Å, the nearest two 106° apart) and 1 F at 2.06 Å [VO₄F square pyramid; 1 more O at 2.46 Å]. Se has 3 O (1 at 1.70, 1 at 1.76 and 1 at 1.77 Å) [SeO₃ trigonal pyramid]. O1 has 1 V at 1.69 Å and 1 Pb at 2.50 Å (V–O–Pb 152°). O2 has 1 Se at 1.70 Å and 2 Pb at 2.47 and 2.87 Å. O3 has 1 Se at 1.76 Å and 1 V at 1.97 Å (Se–O–V 130°). O4 has 1 V at 1.62 Å. O5 has 1 Se at 1.77 Å, 1 V at 2.04 Å (Se–O–V 123°) and 1 Pb at 2.63 Å. F has 1 V at 2.06 Å and 2 Pb at 2.59 and 2.60 Å. The shortest V–V distance is 3.17 Å and Pb–V 3.78 Å.", "The strongest bonds, judged by their lengths, form layers, and the shortest contact between those is Pb–O at 3.19 Å.", "Formation energy: −1.592 eV per atom, from fcc Pb (space group Fm-3m), bcc V (space group Im-3m), trigonal Se (space group P3_121), O₂ molecules and F₂ molecules.", "Magnetism: no moments survive from a start with parallel spins.", "Band gap (revPBE): 2.94 eV, direct, at Γ. Spin–orbit coupling, which is left out, may narrow this gap. In our tests on 186 insulators with lead, pooled over methods from PBE and r²SCAN to hybrids and G₀W₀, it took 0.3 eV off the gap in the median, and up to 1.4."]}, "run_times": {"this_calculation": ["The learned potential PET-OMat, first guess at the structure, which DFT may not use (72 atoms): 13 s on 4 vCPUs (Intel Xeon).", "revPBE single point (72 atoms, 12 k-points, spin-polarised): 30 s on 16 vCPUs (Intel Xeon).", "revPBE relaxation, 3 runs (72 atoms): from 33 s (12 k-points, 2 steps) to 70 s (12 k-points, 13 steps) on 16 vCPUs (Intel Xeon), summing to 2.5 min.", "revPBE single point with band energies, 2 runs (72 atoms, 12 k-points): 45 s (bands at 28 k-points) and 47 s (bands at 11 k-points) on 16 vCPUs (Intel Xeon).", "Together these used 73 vCPU-minutes."]}}